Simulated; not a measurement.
{"formula": "TiCoPtCu", "space_group": "Pmmm", "property": "electric field gradients and quadrupole couplings", "method": {"name": "r²SCAN", "program": "dft", "known_error": "These runs use the DFT code's usual PAW data, as the ground state did."}, "notes": ["The gradients are for atoms at rest. Vzz is the tensor's principal value of largest size. A coupling is the size of eQVzz/h, for the isotope's tabulated quadrupole moment Q (Stone, IAEA, INDC(NDS)-0833, 2021).", "Spin–orbit coupling is left out, which can move the gradients at and beside Pt. In our tests it moved some heavy elements' by next to nothing, and Bi's in Bi₂Se₃ by over half.", "We haven't compared a gradient at Pt with measurement, so the known error doesn't cover it.", "The gradients are those of the magnetic state, whose order, uneven filling of the orbitals or slight distortion can give a site a gradient or an asymmetry that the structure's symmetry forbids. Where it makes a site's atoms differ, the largest is given. An NQR line leaves out the hyperfine field of that order, which would split it.", "The remaining notes are on the crystal's structure and ground state.", "r²SCAN puts the magnetic metals Cr, Fe and Co too low in energy beside many of their compounds, so one that has been made can seem unstable, most of all where that element is among its competing phases.", "r²SCAN can give a metal moments that are too large, or that the real one lacks, and can choose the wrong order."], "caution": "Some of these results are doubtful; see the notes after them.", "structure": {"cell": {"a": 3.525, "b": 3.769, "c": 3.915}, "sites": [["Ti", "1a", 0, 0, 0], ["Co", "1f", 0.5, 0.5, 0], ["Pt", "1d", 0.5, 0, 0.5], ["Cu", "1g", 0, 0.5, 0.5]], "relaxed_in": "r²SCAN", "starting_structure": "a calculated one from the Alexandria database"}, "values": {"sites": {"Ti": {"Vzz_1e21_V_per_m2": -1.37, "asymmetry": 0.82, "isotope": "49Ti", "quadrupole_coupling_size_MHz": 8.18, "highest_NQR_line_MHz": 1.63}, "Co": {"Vzz_1e21_V_per_m2": -3.42, "asymmetry": 0.65, "isotope": "59Co", "quadrupole_coupling_size_MHz": 34.7, "highest_NQR_line_MHz": 7.11}, "Pt": {"Vzz_1e21_V_per_m2": 15.7, "asymmetry": 0.3, "Vzz_axis": "along a"}, "Cu": {"Vzz_1e21_V_per_m2": -1.58, "asymmetry": 0.47, "isotope": "63Cu", "quadrupole_coupling_size_MHz": 8.4, "highest_NQR_line_MHz": 4.36}}}, "ground_state": {"method": "r²SCAN", "program": "dft", "energy_above_hull_meV_per_atom": 75, "magnetic_order": "antiferromagnetic"}, "notes_on_the_results": {"notes": ["By Löwdin's projections in the DFT code, Pt's d orbitals hold 9.01 electrons, and dxy + dx²−y² − (dxz + dyz)/2 − dz² is −0.02, with z along the axis of Vzz. These counts move charge from anions to cations, so they compare only between sites with like neighbours, and to about 0.03 electron. A positive imbalance makes Vzz more positive, but uneven p orbitals, which aren't counted, often outweigh it.", "The gradient at Pt is what is left of large parts that cancel.", "At Ti, Co and Cu, a coarser mesh of k-points may change the gradient by up to a quarter, or by 0.04 × 10²¹ V/m² where it is small.", "Where the asymmetry is near 1, Vzz's sign and axis say little."]}, "run_times": {"this_property": ["r²SCAN single point with electric field gradients (8 atoms, 3,808 k-points, spin-polarised): 3.2 min on 16 vCPUs (Intel Xeon).", "r²SCAN single point with electric field gradients on a coarser k-mesh as a check (8 atoms, 1,820 k-points, spin-polarised): 2.3 min on 16 vCPUs (Intel Xeon).", "r²SCAN single point (8 atoms, 2,304 k-points, spin-polarised): 89 s on 16 vCPUs (AMD EPYC).", "Together these used 1.9 vCPU-hours."]}}